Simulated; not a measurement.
{"property": "formation energy and charge levels of a defect in a 2D semiconductor or insulator", "host": "monolayer MoS₂ (2H)", "formula": "MoS2", "defect": "Y on a site of Mo beside O on a site of S", "symbol": "Y_Mo–O_S", "series": ["Atoms on a site of Mo, beside O on a site of S, in monolayer MoS₂, with what is put in changing", "Monolayers with Y on the site of a cation beside O on the site of an anion, with the host changing"], "method": "Plane-wave PAW DFT in our DFT code, on a free-standing monolayer that repeats only in its plane, with no symmetry and no vibrations. r²SCAN+rVV10 made 70 rough relaxations in a cell of 48 sites at one k-point, from different sites, remade bonds, random moves and net spins, and from the lowest neutral shapes among 120 relaxations in a learned potential. The search had no starts from the learned potential PET-MAD. In 3,051 other cases its starts gave a neutral form over 0.1 eV (4% of a typical gap) below the other first starts' in 1.0%, and such a form of another defect in 2.4%. That test covered only neutral states. r²SCAN+rVV10 relaxed the lowest few at each charge in the main cell of 108 sites at Γ, and HSE06, which has no dispersion here, relaxed the lowest few of those, and each charge's shape at the next. r²SCAN+rVV10 also tried HSE06's lowest. rev-vdW-DF2 relaxed only r²SCAN+rVV10's lowest, or failing that HSE06's. Each of these three functionals has its own lattice, which is held. Forces were brought under 0.025 eV/Å. The charges from −2 to +2 were tried. The screened hybrid is a single point on HSE06's structure. It is r²SCAN with a share of exact exchange that follows the sheet's calculated screening, from 6% at short range to 100% at long range. Spin–orbit coupling is only in the values that name it, which are single points with any moment along the normal. Each listed charge's lowest state in the main cell was tested by our DFT code's search for lower electronic states. A charged cell is corrected to a lone defect by our own form of the dielectric-slab correction (after Komsa and others, Phys. Rev. X 4, 031044), with r²SCAN+rVV10's static polarisabilities and the far atoms' potentials.", "lab_check_and_known_error": "This kind missed its lab check for levels, sites and ionisation energies, and passed it for the type of doping. The levels were measured by tunnelling in Mo and W dichalcogenides on substrates, while these sheets are free, and are themselves uncertain by 0.1 to 0.35 eV. With spin–orbit shifts added, HSE06's one-electron levels missed 21 measured depths by 0.30 eV on average (14% of the gap, against a mark of 10%), mostly by being shallower, and ordered 87% of clearly different pairs rightly. Its charge transition levels missed 12 by 0.29 eV (15%), the screened hybrid's by 0.27 (14%), and both ordered only 55% rightly. HSE06 had the measured type of doping in 24 of 26 cases, and the site, shape or spin in 10 of 14, some of them measured on thicker crystals, and two hosts' ionisation energies missed by 3% on average. Before doubtful measurements were set aside those were 25 of 29, 10 of 15 and, for three hosts, 6%. No formation energy was checked against a measurement. In r²SCAN+rVV10, and mostly in Mo and W dichalcogenides, a cell about twice as large moved formation energies and levels by 0.02 eV on average (under 1% of the mean energy or gap), though a shallow carrier's can move by 0.2. In that functional VASP repeated 49 formation energies to 0.02 eV on average (0.7% of their mean size), and 99 levels to under 0.01 eV (0.3% of the gap). In 59 cases from across this kind, a search with three times the starts found an HSE06 state that was over 0.1 eV lower (4% of a typical gap) at 10 of 195 charges, by up to 0.85 eV, though at none in a Mo or W dichalcogenide.", "definitions": "A defect counts as named while its guests stay near their sites and no other atom leaves its own by most of a bond. Other defects of the same atoms, such as swaps, weren't searched in full. Charge transition levels are thermodynamic, between the lowest shapes and spins found at each charge, and include the weakly screened energy of charging a sheet in vacuum. Of the band gaps, only the screened hybrid's and G₀W₀'s have that energy too, so a level just beyond another method's edge (a negative depth) can be inside a free sheet's gap. The screened hybrid's depths can be a few tenths of an eV too large, as its gap is mostly wider than G₀W₀'s and lacks spin–orbit coupling. A substrate or a dielectric would narrow the gap, and make donors and acceptors shallower. A carrier spreads over the cell if its mean weight on the outer half of the atoms is over 60% of that on all. A charge that is only such a carrier isn't counted, and a method that doesn't hold a charge has no value for its levels. A defect that is positive at mid-gap acts as a donor, and one that is negative as an acceptor, while a neutral one may still be a deep trap. There two charges are given where a level lies within 0.1 eV, and a neutral defect's spread carrier counts as given up. The screening length is 2π times the in-plane polarisability. One-electron levels are Kohn–Sham eigenvalues above that method's valence band, aligned by the far atoms with no charge correction. They're among the ten bands on either side of the last filled one, less those that spread over the cell. Without spin or spin–orbit coupling each holds two electrons. HSE06's solid reservoirs have r²SCAN+rVV10's cells, which are scaled to its own minimum unless they hold layers, chains or molecules. In a limit that is rich in one of the host's elements, the monolayer sets the other's, and no further compound is considered. A method in which the monolayer is unstable against its elements has no such limits. Heights count from the bent sheet, and nearest atoms are in Å from the defect's middle, with z along the normal. Moments are Hirshfeld's. A small v is a vacancy.", "notes": ["Y_Mo–O_S(+1) has another spin within 0.05 eV in HSE06, so its spin is undecided.", "Y_Mo–O_S(-1) has opposed moments in HSE06, which favours them, so it may be a broken-symmetry stand-in for the true spin state. Its largest moment is 0.2 μB there, and 0.0 in r²SCAN+rVV10.", "In HSE06 the level to the charge +2 lies well inside the valence band, and isn't listed.", "In HSE06 the charge +1 is stable over less than 0.15 eV, which is within the method's error.", "In HSE06 the charge -2 is stable over less than 0.15 eV, which is within the method's error."], "host_values": {"lattice_constants_Å": {"HSE06": [3.15], "r²SCAN+rVV10": [3.172], "rev-vdW-DF2": [3.17]}, "bonds_in_HSE06_Å": {"Mo–S": [2.39]}, "band_gap_eV": {"HSE06": 2.22, "screened hybrid": 2.75, "r²SCAN+rVV10": 1.77, "rev-vdW-DF2": 1.73, "r²SCAN+rVV10 with spin–orbit coupling": 1.73, "G₀W₀ from r²SCAN, on HSE06's structure": 2.49}, "valence_band_from_the_vacuum_eV": {"HSE06": -6.38, "screened hybrid": -6.66, "r²SCAN+rVV10": -6.16, "rev-vdW-DF2": -6.16, "r²SCAN+rVV10 with spin–orbit coupling": -6.12}, "static_screening_length_in_r²SCAN+rVV10_Å": 42.2, "formation_energy_eV_per_formula_unit": {"HSE06": -2.92, "r²SCAN+rVV10": -2.78, "rev-vdW-DF2": -2.68}}, "formation_energy_when_neutral_eV": {"from hcp Y, O₂ gas, bcc Mo and α-S": {"HSE06": -0.39, "r²SCAN+rVV10": -1.15, "rev-vdW-DF2": -0.96}, "on the two limits": "They are lower bounds, since a guest's own compounds with the host's elements may form first, which can raise them by several eV.", "Mo-rich, with Y from hcp Y and O from O₂ gas": {"HSE06": -1.85, "r²SCAN+rVV10": -2.54, "rev-vdW-DF2": -2.3}, "S-rich, with Y from hcp Y and O from O₂ gas": {"HSE06": -3.31, "r²SCAN+rVV10": -3.92, "rev-vdW-DF2": -3.64}}, "energy_to_part_it_into_its_two_neutral_defects_eV": {"HSE06": 0.77, "r²SCAN+rVV10": 0.73, "rev-vdW-DF2": 0.73}, "charge_with_the_Fermi_level_at_mid_gap": {"HSE06": "0 or -1", "screened hybrid": "-1", "r²SCAN+rVV10": "-1", "rev-vdW-DF2": "-1"}, "charges_stable_within_the_gap": {"HSE06": [1, 0, -1, -2], "screened hybrid": [1, 0, -1, -2]}, "charge_transition_levels": [{"transition": "(+1/0)", "from_the_vacuum_eV": {"HSE06": -6.37, "screened hybrid": -6.36, "r²SCAN+rVV10": -6.32, "rev-vdW-DF2": -6.33, "r²SCAN+rVV10 with spin–orbit coupling": -6.31}, "above_the_valence_band_eV": {"HSE06": 0.01, "screened hybrid": 0.3, "r²SCAN+rVV10": -0.16, "rev-vdW-DF2": -0.17, "r²SCAN+rVV10 with spin–orbit coupling": -0.19}, "below_the_conduction_band_eV": {"HSE06": 2.21, "screened hybrid": 2.45, "r²SCAN+rVV10": 1.93, "rev-vdW-DF2": 1.89, "r²SCAN+rVV10 with spin–orbit coupling": 1.92}}, {"transition": "(0/-1)", "from_the_vacuum_eV": {"HSE06": -5.37, "screened hybrid": -5.38, "r²SCAN+rVV10": -5.42, "rev-vdW-DF2": -5.5, "r²SCAN+rVV10 with spin–orbit coupling": -5.42}, "above_the_valence_band_eV": {"HSE06": 1.01, "screened hybrid": 1.27, "r²SCAN+rVV10": 0.74, "rev-vdW-DF2": 0.66, "r²SCAN+rVV10 with spin–orbit coupling": 0.71}, "below_the_conduction_band_eV": {"HSE06": 1.21, "screened hybrid": 1.48, "r²SCAN+rVV10": 1.03, "rev-vdW-DF2": 1.07, "r²SCAN+rVV10 with spin–orbit coupling": 1.02}}, {"transition": "(-1/-2)", "from_the_vacuum_eV": {"HSE06": -4.26, "screened hybrid": -4.26, "r²SCAN+rVV10": -4.21, "rev-vdW-DF2": -4.23, "r²SCAN+rVV10 with spin–orbit coupling": -4.21}, "above_the_valence_band_eV": {"HSE06": 2.12, "screened hybrid": 2.4, "r²SCAN+rVV10": 1.95, "rev-vdW-DF2": 1.93, "r²SCAN+rVV10 with spin–orbit coupling": 1.91}, "below_the_conduction_band_eV": {"HSE06": 0.1, "screened hybrid": 0.35, "r²SCAN+rVV10": -0.18, "rev-vdW-DF2": -0.2, "r²SCAN+rVV10 with spin–orbit coupling": -0.18}}], "agreement_of_the_methods": "HSE06, r²SCAN+rVV10 and rev-vdW-DF2 agree on the sign of the formation energy from the elements, and span 0.76 eV, or 66% of the largest. HSE06, screened hybrid, r²SCAN+rVV10 and rev-vdW-DF2 agree on its charge at mid-gap, though a level lies close to there. From the vacuum, the 4 functionals' (+1/0) levels span 0.05 eV, or 2% of HSE06's gap. From the vacuum, the 4 functionals' (0/-1) levels span 0.13 eV, or 6% of HSE06's gap. From the vacuum, the 4 functionals' (-1/-2) levels span 0.05 eV, or 2% of HSE06's gap.", "states": [{"charge": 1, "method": "HSE06", "net_spin_μB": 2, "structure": "One Y lies 0.27 Å along the normal and 0.14 Å sideways from a site of Mo, with 1 O at 2.15 Å, 5 S at 2.60 (×2), 2.69 (×2) and 2.74 Å and 6 Mo at 3.16 (×2), 3.28 (×2) and 3.40 (×2) Å. One O lies 0.52 Å inwards and 0.35 Å sideways from a site of S, with 2 Mo at 2.01 Å and 1 Y at 2.15 Å. The two sites are 2.38 Å apart. The Y and the O are 2.14 Å apart.", "largest_moments_μB": ["Mo 0.31", "Mo 0.31", "Mo 0.30", "Mo 0.30", "Mo 0.15", "Mo 0.15", "Y 0.13"], "Bader_charges_e": ["Y +1.88", "O -1.15"], "one_electron_levels_in_the_gap_eV": {"HSE06": ["0.75: up, empty, 52% on Mo, 39% on S, 5% on Y", "1.71: up, empty, 73% on Mo, 25% on S", "0.63: down, empty, 64% on Mo, 31% on S, 5% on Y", "0.79: down, empty, 64% on Mo, 28% on S, 6% on Y", "1.29: down, empty, 55% on Mo, 36% on S, 7% on Y"], "r²SCAN+rVV10 with spin–orbit coupling": ["0.21: empty", "0.33: empty", "0.43: empty", "0.77: empty", "1.33: empty"]}, "charge_correction_eV": 0.73, "nearest_atoms": ["Y 0.00 -1.01 0.28", "O 0.00 1.01 1.00", "Mo 1.52 1.73 -0.10", "Mo -1.52 1.73 -0.10", "S 1.70 -2.15 -1.45", "S -1.70 -2.15 -1.45", "S -1.83 -2.21 1.68", "S 1.83 -2.21 1.68", "S 0.00 0.86 -1.73", "S -1.55 3.46 1.49", "S 1.56 3.46 1.49", "S 3.05 0.69 1.50", "S -3.05 0.69 1.50", "Mo 3.27 -1.20 0.04", "Mo -3.27 -1.20 0.04", "Mo 1.69 -3.95 0.07", "Mo -1.69 -3.95 0.07", "Mo 0.00 4.37 -0.08"], "next_states_found": [{"higher_by_eV": {"HSE06": 0.02}, "net_spin_μB": 0, "structure": "One Y lies 0.28 Å along the normal and 0.15 Å sideways from a site of Mo, with 1 O at 2.14 Å, 5 S at 2.60 (×2), 2.69 (×2) and 2.73 Å and 6 Mo at 3.15 (×2), 3.28 (×2) and 3.41 (×2) Å. One O lies 0.51 Å inwards and 0.34 Å sideways from a site of S, with 2 Mo at 2.02 Å and 1 Y at 2.14 Å. The two sites are 2.39 Å apart. The Y and the O are 2.14 Å apart. Its moments are opposed (a broken-symmetry state), so this isn't a true gap between multiplets."}, {"higher_by_eV": {"HSE06": 0.15}, "net_spin_μB": 0, "structure": "One Y lies 0.34 Å along the normal and 0.17 Å sideways from a site of Mo, with 1 O at 2.14 Å, 5 S at 2.58 (×2), 2.70 (×2) and 2.77 Å and 6 Mo at 3.17 (×2), 3.27 (×2) and 3.40 (×2) Å. One O lies 0.50 Å inwards and 0.38 Å sideways from a site of S, with 2 Mo at 2.01 Å and 1 Y at 2.14 Å. The two sites are 2.38 Å apart. The Y and the O are 2.14 Å apart."}]}, {"charge": 0, "method": "HSE06", "net_spin_μB": 1, "structure": "One Y lies 0.18 Å along the normal and 0.14 Å sideways from a site of Mo, with 1 O at 2.16 Å, 5 S at 2.60 (×2), 2.66 (×2) and 2.72 Å and 6 Mo at 3.15 (×2), 3.26 (×2) and 3.37 (×2) Å. One O lies 0.53 Å inwards and 0.32 Å sideways from a site of S, with 2 Mo at 2.01 Å and 1 Y at 2.16 Å. The two sites are 2.39 Å apart. The Y and the O are 2.15 Å apart.", "largest_moments_μB": ["Mo 0.36", "Mo 0.36", "Mo 0.31", "Mo 0.31", "Mo -0.28", "Mo -0.28", "Y 0.08"], "Bader_charges_e": ["Y +1.87", "O -1.14"], "one_electron_levels_in_the_gap_eV": {"HSE06": ["0.15: up, filled, 64% on Mo, 30% on S", "1.15: up, empty, 56% on Mo, 35% on S, 6% on Y", "1.93: up, empty, 72% on Mo, 26% on S", "0.13: down, filled, 66% on Mo, 31% on S", "0.93: down, empty, 64% on Mo, 28% on S, 6% on Y", "1.31: down, empty, 54% on Mo, 35% on S, 7% on Y"], "r²SCAN+rVV10 with spin–orbit coupling": ["0.11 (×2): filled", "0.43: empty", "0.68: empty", "0.80: empty", "1.52: empty"]}, "nearest_atoms": ["Y 0.00 -1.00 0.17", "O 0.00 1.00 0.97", "Mo -1.52 1.74 -0.11", "Mo 1.52 1.74 -0.11", "S 1.72 -2.14 -1.51", "S -1.72 -2.14 -1.51", "S 1.80 -2.17 1.65", "S -1.80 -2.17 1.65", "S 0.00 0.90 -1.77", "S -1.55 3.47 1.49", "S 1.55 3.47 1.49", "S 3.04 0.71 1.48", "S -3.04 0.71 1.48", "Mo 1.65 -3.93 0.05", "Mo -1.65 -3.93 0.05", "Mo 3.25 -1.19 0.02", "Mo -3.25 -1.19 0.02", "Mo 0.00 4.38 -0.08"], "next_states_found": [{"higher_by_eV": {"HSE06": 0.18}, "net_spin_μB": 3, "structure": "One Y lies 0.19 Å along the normal and 0.12 Å sideways from a site of Mo, with 1 O at 2.17 Å, 5 S at 2.61 (×2), 2.66 (×2) and 2.71 Å and 6 Mo at 3.15 (×2), 3.26 (×2) and 3.37 (×2) Å. One O lies 0.51 Å inwards and 0.32 Å sideways from a site of S, with 2 Mo at 2.02 Å and 1 Y at 2.17 Å. The two sites are 2.39 Å apart. The Y and the O are 2.18 Å apart."}]}, {"charge": -1, "method": "HSE06", "net_spin_μB": 0, "structure": "One Y lies 0.09 Å along the normal and 0.11 Å sideways from a site of Mo, with 1 O at 2.18 Å, 5 S at 2.61 (×2), 2.63 (×2) and 2.69 Å and 6 Mo at 3.13 (×2), 3.25 (×2) and 3.34 (×2) Å. One O lies 0.55 Å inwards and 0.29 Å sideways from a site of S, with 2 Mo at 2.00 Å and 1 Y at 2.18 Å. The two sites are 2.39 Å apart. The Y and the O are 2.18 Å apart.", "largest_moments_μB": ["Mo -0.21", "Mo 0.19", "Mo 0.16", "Mo -0.14", "Mo -0.08", "Mo 0.08"], "Bader_charges_e": ["Y +1.84", "O -1.14"], "one_electron_levels_in_the_gap_eV": {"HSE06": ["0.28: up, filled, 64% on Mo, 29% on S, 5% on Y", "0.39: up, filled, 65% on Mo, 29% on S, 5% on Y", "1.25: up, empty, 53% on Mo, 37% on S, 6% on Y", "0.28: down, filled, 65% on Mo, 30% on S", "0.40: down, filled, 64% on Mo, 29% on S, 5% on Y", "1.23: down, empty, 53% on Mo, 36% on S, 7% on Y"], "r²SCAN+rVV10 with spin–orbit coupling": ["0.21 (×2): filled", "0.30 (×2): filled", "0.82 (×2): empty"]}, "charge_correction_eV": 0.76, "nearest_atoms": ["Y 0.00 -1.00 0.07", "O 0.00 1.00 0.94", "Mo 1.51 1.74 -0.12", "Mo -1.53 1.73 -0.12", "S 1.75 -2.12 -1.55", "S -1.75 -2.12 -1.55", "S -1.79 -2.12 1.60", "S 1.79 -2.12 1.60", "S 0.00 0.94 -1.80", "S 1.55 3.48 1.48", "S -1.56 3.48 1.48", "S 3.05 0.73 1.48", "S -3.06 0.74 1.48", "Mo -1.66 -3.89 0.02", "Mo 1.66 -3.89 0.02", "Mo -3.25 -1.13 -0.01", "Mo 3.25 -1.15 -0.01", "Mo 0.00 4.41 -0.08"], "next_states_found": [{"higher_by_eV": {"HSE06": 0.21}, "net_spin_μB": 2, "structure": "One Y lies 0.12 Å along the normal and 0.12 Å sideways from a site of Mo, with 1 O at 2.19 Å, 5 S at 2.61 (×2), 2.63 (×2) and 2.69 Å and 6 Mo at 3.15 (×2), 3.25 (×2) and 3.33 (×2) Å. One O lies 0.53 Å inwards and 0.30 Å sideways from a site of S, with 2 Mo at 2.01 Å and 1 Y at 2.19 Å. The two sites are 2.39 Å apart. The Y and the O are 2.18 Å apart."}]}, {"charge": -2, "method": "HSE06", "net_spin_μB": 1, "structure": "One Y lies 0.06 Å along the normal and 0.11 Å sideways from a site of Mo, with 1 O at 2.19 Å, 5 S at 2.62 (×4) and 2.66 Å and 6 Mo at 3.12 (×2), 3.24 (×2) and 3.33 (×2) Å. One O lies 0.54 Å inwards and 0.27 Å sideways from a site of S, with 2 Mo at 2.00 Å and 1 Y at 2.19 Å. The two sites are 2.39 Å apart. The Y and the O are 2.18 Å apart.", "largest_moments_μB": ["Mo 0.18", "Mo 0.18", "Mo 0.09", "Mo 0.09", "Y 0.07", "Mo 0.07", "Mo 0.07"], "Bader_charges_e": ["Y +1.82", "O -1.14"], "one_electron_levels_in_the_gap_eV": {"HSE06": ["0.34: up, filled, 64% on Mo, 31% on S", "0.38: up, filled, 64% on Mo, 29% on S, 5% on Y", "0.87: up, filled, 52% on Mo, 37% on S, 7% on Y", "0.60 (×2): down, filled, 63% on Mo, 30% on S, 6% on Y", "1.48: down, empty, 53% on Mo, 37% on S, 6% on Y"], "r²SCAN+rVV10 with spin–orbit coupling": ["0.29: filled", "0.38: filled", "0.47: filled", "0.54: filled", "0.83: filled", "1.09: empty"]}, "charge_correction_eV": 3.08, "nearest_atoms": ["Y 0.00 -0.99 0.03", "O 0.00 0.99 0.95", "Mo -1.52 1.73 -0.12", "Mo 1.52 1.73 -0.12", "S 1.74 -2.11 -1.59", "S -1.74 -2.11 -1.59", "S 1.76 -2.10 1.61", "S -1.76 -2.10 1.61", "S 0.00 0.93 -1.81", "S -1.55 3.48 1.49", "S 1.55 3.48 1.49", "S 3.06 0.74 1.47", "S -3.06 0.74 1.47", "Mo 3.24 -1.12 -0.02", "Mo -3.24 -1.12 -0.02", "Mo 1.65 -3.88 0.01", "Mo -1.65 -3.88 0.01", "Mo 0.00 4.41 -0.07"]}], "run_times": ["r²SCAN+rVV10 single point in our DFT code (48 atoms): 16 s on 4 vCPUs (AMD EPYC).", "r²SCAN+rVV10 rough relaxations of the search, up to eight in turn, in our DFT code, 16 runs (48 atoms): 57 to 1,432 s each on 4 vCPUs (AMD EPYC, AMD EPYC 9755).", "relaxations with a learned potential, and not DFT (48 atoms): 14 s on one shared H100.", "r²SCAN+rVV10 single point in our DFT code, 7 runs (108 atoms): 28 to 181 s each on 16 vCPUs (AMD EPYC, AMD EPYC 9755).", "r²SCAN+rVV10 relaxation in our DFT code, 8 runs (108 atoms): 101 to 553 s each on 16 vCPUs (AMD EPYC 9755).", "HSE06 single point in our DFT code (108 atoms): 13 s on one H200.", "HSE06 relaxation in our DFT code, 11 runs (108 atoms): 13 to 33 s each on one H100.", "HSE06 search for a lower electronic state in our DFT code, 5 runs (108 atoms): 42 to 97 s each on one H100.", "r²SCAN+rVV10 search for a lower electronic state in our DFT code, 6 runs (108 atoms): 420 to 1,643 s each on 16 vCPUs (AMD EPYC 9755, Intel Xeon 6975P-C).", "screened hybrid single point in our DFT code (108 atoms): 24 s on one H200.", "screened hybrid single point with a search for a lower electronic state in our DFT code, 5 runs (108 atoms): 96 to 118 s each on one H100.", "rev-vdW-DF2 single point in our DFT code (108 atoms): 30 s on 16 vCPUs (AMD EPYC).", "rev-vdW-DF2 relaxation with a search for a lower electronic state in our DFT code, 5 runs (108 atoms): 121 to 424 s each on 16 vCPUs (AMD EPYC 9755).", "r²SCAN+rVV10 spin–orbit single point in our DFT code (108 atoms): 11 s on one H200.", "r²SCAN+rVV10 spin–orbit single point with a search for a lower electronic state in our DFT code, 5 runs (108 atoms): 18 to 111 s each on one H100."]}